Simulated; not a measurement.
{"material": "amorphous Si₆₃Al₂₈B₉ oxynitride with 37% N", "nominal_atomic_percent": {"Al": 11.06, "B": 3.55, "N": 22.38, "O": 38.12, "Si": 24.88}, "how_its_cells_were_made": "The learned potential PET-MAD-S 1.6 cooled 6 melts of about 99 atoms (starting temperature 3900 to 4300 K) at 110 to 120 K/ps, with its pressure corrected to DFT's, to 45% of their starting temperature, and then to 300 K in a few ps. VASP, in r²SCAN+rVV10 without spin, then relaxed each glass's atoms and volume at 0 K. Springs kept the hot anions from pairing. So fast a quench leaves more disorder than a real glass has, and the composition may really crystallise or unmix.", "caution": "Some of these results are doubtful; see the notes after them.", "cell": "Number 1 of 6. One cell's values scatter about the glass's.", "atoms_in_the_cell": {"Al": 11, "B": 3, "N": 22, "O": 38, "Si": 25}, "structure": {"method": "A learned potential's quench, last relaxed in r²SCAN+rVV10 by our DFT code.", "cubic_cell_side_angstrom": 10.508, "positions_angstrom": {"Al": [[7.46, 2.37, 7.72], [3.62, 10.29, 5.51], [6.16, 4.37, 5.58], [6.85, 10.07, 6.39], [7.94, 5.46, 1.4], [5.71, 0.14, 3.69], [5.49, 3.71, 8.74], [1.09, 3.76, 9.74], [2.83, 8.63, 3.73], [8.7, 7.84, 0.02], [10.35, 10.47, 1.35]], "B": [[9.47, 2.15, 10.05], [1.36, 6.23, 2.88], [3.78, 5.76, 5.63]], "N": [[2.66, 6.04, 6.39], [5.39, 0.4, 5.52], [2.27, 7.28, 2.61], [10.43, 1.15, 10.49], [1.46, 5.33, 8.79], [9.52, 8.97, 3.98], [3.28, 1.12, 6.7], [3.68, 7.68, 8.33], [1.36, 4.81, 2.91], [5.79, 2.95, 6.98], [3.91, 6.25, 0.52], [2.9, 8.64, 5.55], [9.79, 3.53, 9.86], [8.19, 9.34, 9.53], [8.04, 7.29, 1.96], [4.35, 5.07, 8.57], [8.51, 9.08, 6.66], [3.71, 0.85, 0.89], [9.84, 4.22, 4.98], [4.17, 4.17, 2.4], [4.88, 5.47, 5.09], [3.61, 10.31, 3.56]], "O": [[0.86, 2.24, 6.05], [8.81, 2.42, 6.68], [2.1, 3.63, 0.6], [5.46, 6.71, 2.72], [7.52, 5.2, 6.17], [10.01, 8.62, 1.21], [8.92, 0.37, 2.21], [1.43, 7.33, 10.47], [5.85, 8.8, 7.08], [2.07, 10.18, 9.52], [10.41, 10.29, 8.13], [9.07, 4.49, 2.3], [5.3, 2.69, 10.16], [5.84, 7.44, 9.46], [5.57, 1.77, 2.47], [1.4, 2.08, 8.59], [6.56, 3.64, 3.99], [1.23, 7.84, 7.64], [6.12, 9.23, 2.76], [9.57, 6.79, 5.65], [8.57, 5.91, 10.24], [9.47, 5.18, 7.74], [6.34, 4.98, 1.03], [8.25, 1.71, 9.53], [9.86, 7.68, 9.02], [3.44, 8.81, 0.77], [6.94, 0.62, 7.96], [2.36, 2.23, 2.81], [4.3, 2.65, 4.7], [4.71, 9.96, 9.24], [7.49, 0.12, 4.53], [2.82, 3.58, 7.16], [1.4, 10.37, 2.12], [6.44, 0.5, 0.35], [10.44, 6.57, 3.14], [9.75, 1.4, 4.38], [7.33, 3.97, 8.75], [7.3, 7.66, 4.54]], "Si": [[2.73, 7.38, 0.95], [8.92, 0.13, 3.79], [5.13, 8.58, 8.44], [2.67, 7.68, 6.9], [2.08, 2.19, 7.04], [9.26, 9.11, 8.18], [9.88, 2.54, 5.51], [5.15, 3.17, 3.41], [8.71, 8.12, 5.3], [0.91, 6.95, 8.96], [4.97, 5.53, 1.69], [10.19, 4.77, 3.39], [3.48, 10.08, 10.3], [4.46, 6.5, 9.41], [2.76, 0.7, 2.37], [9.08, 5.32, 6.15], [0.82, 0.62, 9.19], [2.51, 3.7, 2.14], [2.82, 5.04, 7.78], [9.52, 7.94, 2.62], [8.76, 4.67, 9.12], [5.27, 1.55, 0.77], [4.75, 1.87, 6.1], [7.38, 0.29, 9.56], [6.66, 7.76, 3.02]]}}, "density": {"method": "The volume that VASP's r²SCAN+rVV10 gave after the learned potential's quench.", "known_error": "It was 4% from the measured density (root mean square) in 45 oxide glasses and dense films.", "g_per_cm3": 2.79}, "thermal_conductivity": {"method": "Calculated by the harmonic theory of Allen and Feldman, in r²SCAN+rVV10 without spin, by our plane-wave PAW DFT code. That relaxed the cell's atoms again at its volume, to 0.003 eV/Å, and found its force constants by perturbation theory, at 500 eV and Γ. They were interpolated to 4×4×4 wavevectors, with the long-ranged forces of the Born charges. A mode's diffusivity sums its couplings to the others by the heat flux, and we gave that sum's delta function a Gaussian's standard deviation of 1.6 meV, which is four spacings of the lower half of the modes. The modes have Bose–Einstein statistics, and the structure is frozen at every temperature. Anharmonicity, the long free paths of sound waves, any electrons' heat and a film's interfaces are left out.", "known_error": "It usually reads low, and it failed its check on films. For about 55 bulk oxide glasses at room temperature, it gave a median 0.8 of the measured value, and 0.65 to 1.1 for eight in ten. About a quarter of those were measured as diffusivities, which we multiplied by our own heat capacities. For 19 oxide and nitride films the median was 0.8 too, but that range was 0.5 to 1.6, and it predicted the changes between one laboratory's films no better than assuming none. In–Zn and In–Ga–Zn oxides read 0.45 to 0.75, and no oxide of Hf or Zr could be checked. Other temperatures are nearly unchecked, and the cold values can be much lower still, as Si₃N₄'s was at 100 K.", "at_300_k_w_per_m_k": 1.13, "along_x_y_and_z_at_300_k_w_per_m_k": [1.04, 1.21, 1.14], "by_temperature_w_per_m_k": {"100 K": 0.462, "150 K": 0.708, "200 K": 0.89, "250 K": 1.03, "300 K": 1.13, "400 K": 1.27, "500 K": 1.35, "600 K": 1.41}}, "dielectric_response": {"method": "Perturbation theory in r²SCAN+rVV10 by our DFT code, on a shifted 2×2×2 mesh, with the ions' part from the harmonic modes at Γ. One soft mode can dominate that part in a cell.", "known_error": "These weren't themselves checked against measurements. In 356 oxide cells both constants were a median 2% above those of a method in VASP, whose static constant erred by about 25% against measured oxides. That one was 1.6 to 1.8 times too high for five of nine films with much La or Zr, and only 0.4 to 0.6 of the four highest measured constants, those of Nb₂O₅, SrTa₂O₆, LaLuO₃ and a bismuth borate.", "electronic_dielectric_constant": 3.0, "static_dielectric_constant": 6.61, "mean_born_charges_e": {"Al": 2.78, "B": 1.74, "N": -2.12, "O": -1.85, "Si": 3.25}}, "notes_on_the_results": {"caution": ["In this cell, as last relaxed in r²SCAN+rVV10 by our DFT code, boron has only two neighbours within 2 Å at 1 of 3 sites. The learned potential's fast quench often leaves such atoms, which a real glass needn't have. In r²SCAN+rVV10, cells with them typically have a harmonic mode at 1,800 to 2,100 cm⁻¹, which cells without them lack."]}, "run_times": ["r²SCAN+rVV10 relaxation, perturbation theory with a field and Allen–Feldman sums in our DFT code (99 atoms): 268 s on 16 vCPUs (AMD EPYC)."]}